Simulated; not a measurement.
{"film": "amorphous In–Ga–Zn oxide (In:Ga:Zn = 1:1:2)", "defect": "an oxygen vacancy", "method": "Plane-wave PAW DFT in VASP 6.6.1, with the potentials In_d, Ga_d_GW, Zn, O and H, at 450 eV, in a periodic amorphous cell of about 72 metal atoms, made self-consistent at the one k-point (¼, ¼, ¼). Each run begins with a rough one in PBEsol, which in a charged cell gives a BRMIX warning, as it starts from neutral atoms. Every run is a single point at a structure that r²SCAN relaxed in our DFT code, in a cell that a learned potential had quenched. A defect's structure is a minimum from a search about one site. It needn't be the lowest there, nor its charge the stable one. The cell has one defect for about 100 O, and a uniform background cancels any charge. Its O are matched to the perfect film's by the least movement, which also names any vacant site, and a distance from the defect is from the nearest of that site and its H. The O K edge is the absorption of X-rays by one O's 1s electron, in the dipole approximation, as the mean of three polarisations. The cell is made self-consistent, without spin, with a whole 1s electron or half of one taken from that O and from the cell, in the meta-GGA r²SCAN or LAK. With that density held, the empty levels are found at four special k-points. A line's energy is its level, plus the cost in total energy of the whole hole in the same functional, plus one constant for each method, which puts crystalline ZnO's highest peak at 537.6 eV, the median of seven published spectra, which span 1.1 eV. Lines are Gaussians, 1 eV wide at half height, and there are no vibrations or excitations of a second electron. Everything is for 528 to 548 eV. The edge is where the cross-section first reaches 0.25 Mb, the mean energy is weighted by it, and a peak is a maximum that stands out by 3% of the highest. An initial-state shift is the depth of r²SCAN's 1s level with no hole, less the mean in the perfect cell. For that, the levels of the half of the atoms that lie furthest from the defect are aligned with the perfect cell's. The O is the hydroxyl's, or at a vacancy the one within 4 Å whose level the vacancy changes most, up or down. It's compared with the O at the same site of the perfect film. A film's spectrum would be the mean over all its O. The initial-state shifts aren't corrected for the charged defect's periodic images or background. In, Ga and Zn count as bonded to O within 2.65, 2.35 and 2.5 Å, and to H within 2.45, 2.2 and 2.25, and H to O within 1.3.", "film's_making": "The film is modelled by 8 cubic, periodic and stoichiometric cells of 162 atoms, with no surface and no hydrogen of their own. A learned potential cooled each from a melt, at 30 K/ps from 1,900 to 700 K, at no pressure. Most compositions were cooled more slowly, but those like this one then tend to crystallise. r²SCAN relaxed the cells to zero pressure, though a cube keeps a shear stress of about 1 GPa, and aged them: it put a vacancy (neutral, and +2) or a proton at each O, or a hydride beside each metal atom, relaxed, undid that and relaxed again, and kept any form that was over 0.04 eV lower with no O–O or metal–metal bond. A wider search can still find lower ones. A sputtered or ALD film isn't made so, and its structure may differ.", "known_errors": "At three sites in r²SCAN with a whole hole, a 3×3×3 mesh in place of the four k-points changed the cross-section by 1% on average, and moved the edge and peaks by at most 0.1 eV, though a faint peak can come or go. No larger cell was tried, and no second code has repeated a spectrum.", "lab_check": "Six measured peaks of crystalline β-Ga₂O₃, In₂O₃ and Mg(OH)₂ were compared with our nearest ones. On the scale that we had fixed beforehand, from the highest peaks of ZnO and MgO, r²SCAN's with a whole hole were 1.0 eV off on average, or 30% of the peaks' spacing, which misses our bar of 15%. That matched different peaks of MgO, so after seeing the spectra we set the scale here on ZnO alone. On it the miss is 0.5 eV (15%) with a whole hole in either functional, which is no fresh test. Half a hole does as well on the oxides, but gives no separate first peak in the hydroxide. The heights weren't checked, and we found no measured spectrum of a film like these or of a defect.", "series": "O K edges: oxygen vacancies in amorphous In–Ga–Zn oxide (In:Ga:Zn = 1:1:2)", "cell": {"name": "cell 7, site 125", "atoms_with_no_defect": "In18 Ga18 Zn36 O90", "side_Å": 12.91, "film's_density_g/cm³": 5.67}, "charge": "+2", "metals_about_the_vacant_site_in_the_perfect_film": "InZn2", "atoms_within_4_Å_of_the_defect_or_described_below,_by_their_numbers_in_this_cell,_xyz_in_Å": "the vacant site: 0.00 0.00 0.00; Zn 50: -0.18 -1.88 -0.71; O 120: -1.43 1.34 -0.78; Zn 39: 2.09 -0.23 1.10; O 159: 1.26 -1.95 0.64; In 2: -2.52 0.69 0.81; O 157: -2.01 -1.88 -0.07; O 133: -0.86 2.45 1.60; O 74: -0.41 -1.23 -2.78; Ga 29: -0.79 2.96 -0.23; O 90: 1.63 0.89 2.51; Ga 18: 0.11 1.84 3.03; O 99: 3.59 -0.74 0.07; Zn 68: -2.93 0.79 -2.16; Zn 53: -1.33 -1.04 3.42; O 112: -2.95 -0.41 2.48; O 97: 0.49 3.64 -1.31", "O": "atom 99", "is": "the most changed O within 4 Å", "neighbours_(and_how_many_O_each_metal_has)": "Ga at 1.83 Å (4 O), Zn at 1.89 Å (3 O), In at 2.11 Å (5 O)", "from_the_defect_Å": 3.67, "in_the_perfect_film": "Ga at 1.90 Å (4 O), Zn at 2.20 Å (4 O), In at 2.24 Å (6 O), In at 2.25 Å (5 O)", "moved_from_there_Å": 0.43, "initial-state_shift_in_r²SCAN_eV": 0.28, "of_which_the_change_from_the_perfect_film_eV": -0.61, "absorption_in_the_perfect_film": {"cross-section_in_Mb_at_every_0.5_eV_from_528_eV": {"r²SCAN, whole hole": "0.00 0.00 0.00 0.00 0.00 0.00 0.02 0.06 0.19 0.63 1.27 1.48 1.18 0.88 0.82 0.72 0.65 0.68 0.67 0.61 0.57 0.54 0.47 0.44 0.44 0.45 0.45 0.47 0.51 0.50 0.45 0.39 0.37 0.37 0.36 0.32 0.30 0.32 0.33 0.33 0.35", "r²SCAN, half a hole": "0.00 0.00 0.00 0.00 0.00 0.01 0.04 0.12 0.29 0.60 1.04 1.35 1.28 1.13 1.01 0.89 0.86 0.88 0.85 0.80 0.77 0.66 0.57 0.54 0.56 0.57 0.58 0.63 0.65 0.60 0.50 0.45 0.46 0.46 0.39 0.36 0.36 0.37 0.36 0.37 0.37", "LAK, whole hole": "0.00 0.00 0.00 0.00 0.00 0.00 0.02 0.07 0.25 0.81 1.41 1.40 1.05 0.83 0.78 0.65 0.59 0.64 0.65 0.61 0.56 0.49 0.42 0.39 0.41 0.45 0.44 0.46 0.49 0.49 0.46 0.42 0.38 0.37 0.36 0.32 0.30 0.31 0.32 0.32 0.33"}, "peaks_in_eV_(and_Mb)": {"r²SCAN, whole hole": "533.4 (1.49), 542.1 (0.51)", "r²SCAN, half a hole": "533.6 (1.36), 541.9 (0.65)", "LAK, whole hole": "533.2 (1.49), 536.8 (0.65), 542.2 (0.49)"}, "edge_eV": {"r²SCAN, whole hole": 532.1, "r²SCAN, half a hole": 531.92, "LAK, whole hole": 531.99}, "mean_energy_eV": {"r²SCAN, whole hole": 538.23, "r²SCAN, half a hole": 538.4, "LAK, whole hole": 538.17}}, "absorption_with_the_defect": {"cross-section_in_Mb_at_every_0.5_eV_from_528_eV": {"r²SCAN, whole hole": "0.00 0.00 0.00 0.00 0.00 0.00 0.03 0.10 0.28 0.67 0.95 0.86 0.83 0.96 0.95 0.76 0.60 0.57 0.63 0.66 0.59 0.48 0.47 0.57 0.61 0.55 0.49 0.48 0.54 0.62 0.59 0.48 0.40 0.34 0.32 0.35 0.39 0.41 0.43 0.44 0.43", "r²SCAN, half a hole": "0.00 0.00 0.00 0.00 0.00 0.02 0.07 0.15 0.30 0.56 0.81 0.84 0.84 0.95 1.02 0.90 0.71 0.70 0.81 0.85 0.71 0.57 0.60 0.69 0.71 0.65 0.57 0.59 0.70 0.76 0.66 0.57 0.49 0.41 0.40 0.43 0.46 0.48 0.50 0.50 0.47", "LAK, whole hole": "0.00 0.00 0.00 0.00 0.00 0.01 0.04 0.14 0.44 0.83 0.89 0.79 0.86 0.96 0.85 0.65 0.56 0.58 0.64 0.62 0.54 0.45 0.44 0.52 0.56 0.53 0.48 0.48 0.55 0.61 0.57 0.46 0.38 0.33 0.31 0.35 0.37 0.39 0.42 0.44 0.42"}, "peaks_in_eV_(and_Mb)": {"r²SCAN, whole hole": "533.0 (0.96), 534.7 (0.98), 537.3 (0.66), 539.9 (0.61), 542.6 (0.62)", "r²SCAN, half a hole": "534.9 (1.02), 537.4 (0.86), 539.9 (0.71), 542.4 (0.76), 547.2 (0.51)", "LAK, whole hole": "532.8 (0.91), 534.5 (0.96), 537.1 (0.64), 540.0 (0.56), 542.6 (0.61)"}, "edge_eV": {"r²SCAN, whole hole": 531.94, "r²SCAN, half a hole": 531.87, "LAK, whole hole": 531.73}, "mean_energy_eV": {"r²SCAN, whole hole": 538.8, "r²SCAN, half a hole": 539.06, "LAK, whole hole": 538.69}}, "change_from_the_perfect_film_eV": {"edge": {"r²SCAN, whole hole": -0.16, "r²SCAN, half a hole": -0.04, "LAK, whole hole": -0.26}, "mean energy": {"r²SCAN, whole hole": 0.57, "r²SCAN, half a hole": 0.66, "LAK, whole hole": 0.52}}, "run_times": ["r²SCAN ground state, with core levels and field gradients, in VASP, 2 runs (161 to 162 atoms): 493 to 710 s each on 16 vCPUs (AMD EPYC, Intel Xeon).", "r²SCAN single point with a core hole, and its absorption at that density, in VASP, 2 runs (161 to 162 atoms): 2,414 to 2,614 s each on 16 vCPUs (AMD EPYC).", "r²SCAN single point with half a core hole, and its absorption at that density, in VASP, 2 runs (161 to 162 atoms): 1,440 to 2,210 s each on 16 vCPUs (AMD EPYC).", "LAK single point with a core hole, and its absorption at that density, in VASP, 2 runs (161 to 162 atoms): 1,698 to 2,099 s each on 16 vCPUs (AMD EPYC, Intel Xeon).", "LAK ground state, with core levels and field gradients, in VASP, 2 runs (161 to 162 atoms): 582 to 796 s each on 16 vCPUs (AMD EPYC, Intel Xeon)."]}